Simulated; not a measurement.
{"formula": "TiV3Te8", "space_group": "R-3m", "property": "magnetic moments under pressure", "method": {"name": "r²SCAN+rVV10, from cells of slightly less and more volume with the shape and atoms relaxed, at 0 K", "program": "dft", "known_error": "In our tests of r²SCAN on three strongly magnetic metals, the net moment's fall with pressure was within 12% of the measured one in two of them, but three times too small in YFe₂, and in 29 crystals whose d ln m/d ln V was 1 or more, another meta-GGA found no magnetic order in half, and typically differed by a factor of two in the rest."}, "notes": ["Its molecules, chains or layers are only weakly bound to one another, so the modulus, and any slope per GPa, is rough.", "The values leave out spin–orbit coupling.", "The remaining notes are on the crystal's structure and ground state.", "r²SCAN+rVV10 can give a metal moments that are too large, or that the real one lacks, and can choose the wrong order."], "caution": "The crystal's structure or ground state is in some doubt; see the notes after the results.", "structure": {"cell": {"a": 7.338, "c": 20.821}, "sites": [["Ti", "3a", 0, 0, 0], ["V", "9e", 0.5, 0, 0], ["Te", "6c", 0, 0, 0.2517], ["Te", "18h", 0.1658, 0.8342, 0.5837]], "relaxed_in": "r²SCAN+rVV10", "starting_structure": "a calculated one from the Alexandria database"}, "values": {"log_moment_slope_with_log_volume": 0.46, "hydrostatic_bulk_modulus_GPa": 26.0}, "ground_state": {"method": "r²SCAN+rVV10", "program": "dft", "energy_above_hull_meV_per_atom": 78, "magnetic_order": "ferromagnetic", "kind_of_order_is_decided_in_this_method": false}, "notes_on_the_results": {"notes": ["With 2% less and more volume (steps of 0.02 in ln V), and the shape and atoms relaxed, in the same magnetic order, the pressure changes by +0.56 and −0.48 GPa, which is a bulk modulus of 26.0 GPa. Each 1% of volume changes a by 0.19% and c by 0.62%.", "The integral of the spin density's size, which is 0.59 μB per atom, changes by −0.97% when squeezed and by +0.87% when stretched, so d ln m/d ln V is 0.46. The net moment changes by +0.008 and −0.025 μB per formula unit.", "The remaining notes are on the crystal's structure and ground state.", "The crystal's relaxation began in space group C2/m with 12 atoms in the primitive cell, and ended within 0.03 Å of the higher symmetry of space group R-3m.", "The magnetic order is undecided, since the lowest states are too close to rank with confidence."]}, "run_times": {"this_property": ["r²SCAN+rVV10 relaxation in a fixed cell, 9 runs (12 atoms, 288 k-points, spin-polarised): from 33 s (3 steps) to 3.0 min (4 steps) on 16 vCPUs, summing to 15 min."]}}